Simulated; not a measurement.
{"formula": "BAs", "space_group": "F-43m", "property": "a dopant's or impurity's charge states, levels and formation energy", "of": {"defect": "interstitial W"}, "series": ["Guests between the atoms in BAs (F-43m)", "W between the atoms in different crystals"], "results": {"r²SCAN": {"method": {"name": "r²SCAN supercell at one k-point, searched from several starting structures in PBEsol, corrected for its size, and set against HSE06's band edges, with the energies of the states that are stable or nearly so from a larger supercell of 128 atoms at four k-points", "program": "VASP 6.6.1 for the supercells and the alignment of the band edges, and our DFT code for the host's permittivities, gap in HSE06 and competing phases, with our own scripts for the search, the relaxations and the size correction", "known_error": "As it's run here, against 10 measured levels of interstitials (all in Si or Ge), this method was 0.08 eV off on average, or 7% of the gap (18% at worst), where guessing mid-gap is 27% off. Any that it didn't find in the gap (2) count as at its edge. That passed our mark. As it's run here, against 33 measured levels of 4d and 5d metals on a site (21 in Si or Ge), this method was 0.18 eV off on average, or 14% of the gap (35% at worst), and mostly too high, where guessing mid-gap is 26% off. Any that it didn't find in the gap (5) count as at its edge. That passed our mark. The tests of the method as it's run here weren't blind: the calculation, and our rules for which values count, were refined after results on those cases had been seen, though nothing was fitted to them. Formation energies were checked only for 8 interstitial 3d metals in Si, and were 0.43 eV (16%) from measured ones on average, and mostly too low.", "formation_energies": "They are VASP's, all lowered by 0.07 eV, which is our DFT code's difference from it on single points at a charge of 0, each with its own elements. That is because VASP's PAW files here are lighter."}, "values": {"host_band_gap_in_HSE06_eV": 1.83, "stable_charges": [2, 1, 0], "transition_levels": [{"charges": "+2/+1", "above_valence_band_eV": 0.16, "below_conduction_band_eV": 1.67}, {"charges": "+1/0", "above_valence_band_eV": 0.7, "below_conduction_band_eV": 1.13}], "formation_energy_with_fermi_level_at_valence_band_top_eV": {"+2": 6.18, "+1": 6.34, "0": 7.04, "-1": 8.98}, "formation_energy_with_fermi_level_in_mid_gap_eV": 7.04, "growth_for_these_energies": {"favours_the_defect": "most", "chemical_potentials_from_elements_at_0_K_eV": {"W": -0.61}, "in_equilibrium_with": ["the phases into which the crystal would decompose, in its place", "elemental As", "solid B₆As from the Materials Project", "solid WB₂ from our own calculations"]}, "unpaired_electrons": {"+2": 0, "+1": 1, "0": 0}}, "bader_charges": {"method": "Bader's partition of r²SCAN's density in our DFT code, on VASP's structures and spins, in units of e. They are usually much smaller than formal charges.", "by_the_cell's_charge": {"+2": {"guest": 0.79, "nearest_neighbours": [{"element": "B", "count": 4, "mean_charge": -0.02, "in_the_perfect_crystal": 0.21}, {"element": "As", "count": 3, "mean_charge": -0.25, "in_the_perfect_crystal": -0.21}]}, "+1": {"guest": 0.71, "nearest_neighbours": [{"element": "B", "count": 4, "mean_charge": 0.01, "in_the_perfect_crystal": 0.21}, {"element": "As", "count": 3, "mean_charge": -0.3, "in_the_perfect_crystal": -0.21}]}, "0": {"guest": 0.62, "nearest_neighbours": [{"element": "B", "count": 4, "mean_charge": 0.04, "in_the_perfect_crystal": 0.21}, {"element": "As", "count": 3, "mean_charge": -0.33, "in_the_perfect_crystal": -0.21}]}}}, "second_code": {"method": "Our DFT code repeated the stable states in r²SCAN as single points on VASP's structures and spins, with its own PAW files and its own energies of the elements. It then searched each for a lower electronic state, with the spin free and the atoms held. The structures, the band edges, any change in a larger supercell and any hydrogen-like estimate are taken from the first calculation, so those aren't checked.", "levels_above_valence_band": {"(+2/+1)": {"VASP_eV": 0.16, "dft_eV": 0.17, "difference_as_percent_of_the_gap": 0.9}, "(+1/0)": {"VASP_eV": 0.7, "dft_eV": 0.7, "difference_as_percent_of_the_gap": 0.4}}, "formation_energy_from_the_elements_in_mid_gap": {"VASP_eV": 6.5, "dft_eV": 6.42, "difference_as_percent": -1.1}, "search_by_charge": {"+2": "It found no state more than 0.05 eV lower.", "+1": "It found no state more than 0.05 eV lower.", "0": "It found no state more than 0.05 eV lower."}}, "g0w0": {"method": "Our DFT code ran G₀W₀ from r²SCAN, without spin–orbit coupling, on the host's own cell, with a k-mesh of 5×5×5, and on the defect's closed shells, with the supercell's 54 sites and one k-point. A closed shell's quasiparticle gives the level with the atoms held, and our own code corrects that for the cell's size, taking its charge as a point. VASP's energy of the relaxation that follows is added where an electron leaves, and subtracted where one arrives. A level that takes several electrons at once is the mean of its steps. These levels weren't converged in the cell's size or checked against measurements, and a d or f level can depend strongly on the functional from which G₀W₀ starts.", "host's_gap_eV": 2.01, "levels": {"(+2/+1)": {"r²SCAN's_level_as_percent_of_HSE06's_gap": 9, "G₀W₀'s_level_above_its_valence_band_eV": 0.16, "as_percent_of_its_gap": 8, "steps": [{"from_charge": 2, "to_charge": 1, "G₀W₀'s_level_with_the_atoms_held_eV": 0.32, "r²SCAN's_relaxation_energy_eV": 0.07, "change_in_a_larger_supercell_eV": -0.09}]}, "(+1/0)": {"r²SCAN's_level_as_percent_of_HSE06's_gap": 38, "G₀W₀'s_level_above_its_valence_band_eV": 0.8, "as_percent_of_its_gap": 40, "steps": [{"from_charge": 0, "to_charge": 1, "G₀W₀'s_level_with_the_atoms_held_eV": 0.76, "r²SCAN's_relaxation_energy_eV": 0.15, "change_in_a_larger_supercell_eV": -0.11}]}}}}, "HSE06": {"method": {"name": "HSE06 supercell at one k-point, with the atoms relaxed from where r²SCAN left them after a search in PBEsol, and corrected for its size, with r²SCAN's changes of energy in a larger supercell of 128 atoms at four k-points", "program": "Our DFT code, after the semilocal runs in VASP 6.6.1, with our own scripts for the search, the relaxations and the size correction", "known_error": "As it's run here, against 9 measured levels of interstitials (all in Si or Ge), this method was 0.13 eV off on average, or 12% of the gap (28% at worst), where guessing mid-gap is 26% off. Any that it didn't find in the gap (2) count as at its edge. That missed our pass mark, since it lacked over a fifth of the levels. It gave no value for 1 more. As it's run here, against 33 measured levels of 4d and 5d metals on a site (21 in Si or Ge), this method was 0.12 eV off on average, or 10% of the gap (32% at worst), and mostly too high, where guessing mid-gap is 26% off. Any that it didn't find in the gap (6) count as at its edge. That passed our mark. The tests of the method as it's run here weren't blind: the calculation, and our rules for which values count, were refined after results on those cases had been seen, though nothing was fitted to them."}, "values": {"host_band_gap_eV": 1.83, "stable_charges": [2, 1, 0], "transition_levels": [{"charges": "+2/+1", "above_valence_band_eV": 0.1, "below_conduction_band_eV": 1.72}, {"charges": "+1/0", "above_valence_band_eV": 0.67, "below_conduction_band_eV": 1.16}], "capture_of_a_carrier": {"check_of_the_relaxation_energy": {"method": "r²SCAN in VASP, on its own structures, corrected for each cell's size", "in_the_first_supercell_at_one_k_point_eV": 0.15, "in_128_atoms_with_four_k_points_eV": 0.13}, "charge_before": 1, "captures": "electron", "zero_phonon_line_eV": 1.16, "relaxation_energy_eV": 0.13, "mean_phonon_energy_meV": 37, "huang_rhys_factor": 3.4, "classical_barrier_to_nonradiative_capture_eV": 2.14, "emission_peak_if_radiative_eV": 1.03, "emission_width_at_300_K_eV": 0.2}}}, "DD-RSH-CAM": {"method": {"name": "DD-RSH-CAM supercell at one k-point, with the atoms relaxed from where r²SCAN left them after a search in PBEsol, and corrected for its size, with r²SCAN's changes of energy in a larger supercell of 128 atoms at four k-points", "program": "Our DFT code, after the semilocal runs in VASP 6.6.1, with our own scripts for the search, the relaxations and the size correction", "known_error": "As it's run here, against 9 measured levels of interstitials (all in Si or Ge), this method was 0.23 eV off on average, or 20% of the gap (54% at worst), and mostly too high, where guessing mid-gap is 26% off. Any that it didn't find in the gap (2) count as at its edge. That missed our pass mark, since it lacked over a fifth of the levels. It gave no value for 1 more. As it's run here, against 31 measured levels of 4d and 5d metals on a site (21 in Si or Ge), this method was 0.17 eV off on average, or 13% of the gap (32% at worst), and mostly too high, where guessing mid-gap is 25% off. Any that it didn't find in the gap (6) count as at its edge. That passed our mark. It gave no value for 2 more. The tests of the method as it's run here weren't blind: the calculation, and our rules for which values count, were refined after results on those cases had been seen, though nothing was fitted to them."}, "values": {"host_band_gap_eV": 1.79, "stable_charges": [2, 1, 0], "transition_levels": [{"charges": "+2/+1", "above_valence_band_eV": 0.1, "below_conduction_band_eV": 1.69}, {"charges": "+1/0", "above_valence_band_eV": 0.65, "below_conduction_band_eV": 1.14}], "capture_of_a_carrier": {"check_of_the_relaxation_energy": {"method": "r²SCAN in VASP, on its own structures, corrected for each cell's size", "in_the_first_supercell_at_one_k_point_eV": 0.15, "in_128_atoms_with_four_k_points_eV": 0.13}, "charge_before": 1, "captures": "electron", "zero_phonon_line_eV": 1.14, "relaxation_energy_eV": 0.12, "mean_phonon_energy_meV": 39, "huang_rhys_factor": 2.9, "classical_barrier_to_nonradiative_capture_eV": 2.29, "emission_peak_if_radiative_eV": 1.03, "emission_width_at_300_K_eV": 0.2}}}}, "formation_energy_from_the_elements_in_mid_gap": {"about": "The guest comes from its element at 0 K, and any atom that it replaces returns to its own, so no compound limits their chemical potentials. The Fermi level is in the middle of HSE06's gap, and each method has its own lowest charge there. The elements have r²SCAN's structures and magnetic orders in each method, but for weak moments and moves worth under 0.05 eV, and any change that r²SCAN found in a larger supercell is added in each. Unless it's noted otherwise, the r²SCAN and rev-vdW-DF2 values are VASP's, shifted by our DFT code's difference from it on single points in r²SCAN. The HSE06 value comes from the same code and supercells as its levels, with no dispersion forces. The rev-vdW-DF2 value comes from single points in VASP on r²SCAN's structures and spins, at each charge within 0.5 eV of the lowest in r²SCAN. HSE06's and rev-vdW-DF2's formation energies haven't been checked against measurements. HSE06's value rests on elemental W, and a hybrid is poorly suited to a metal with partly filled d bands.", "r²SCAN": {"program": "VASP, shifted towards our DFT code", "charge": 0, "energy_eV": 6.42}, "HSE06": {"program": "our DFT code", "charge": 0, "energy_eV": 6.4, "by_charge_with_fermi_level_at_valence_band_top_eV": {"+2": 5.63, "+1": 5.73, "0": 6.4}}, "rev-vdW-DF2": {"program": "VASP, shifted towards our DFT code", "charge": 0, "energy_eV": 6.31}, "agreement": {"on_the_sign": "they agree", "spread_eV": 0.11, "spread_as_percent_of_the_mean_size": 2}}, "explaining_quantities": {"about": "These are for the first supercell, and the charges that came out stable, except those whose energy is only an estimate. Each functional relaxes from the last one's structure, and stops once it's predicted to gain under 8 meV more (16 in r²SCAN, after its first step), so distances may be a few hundredths of an Å off its own minimum, or still the last one's. One k-point can split bonds that should be equal, by as much as 6% for a soft centre in a narrow gap, and so a splitting of that size doesn't show a real distortion. A guest's move off its site may be false too. Orbitals are Kohn–Sham ones at the supercell's one k-point, which misses the band edges, and count from that functional's own valence-band top with no correction for the cell's charge, so they aren't transition levels. The nearest atoms needn't all be bonded.", "host_band_edges_on_r²SCAN's_structure_with_the_mean_potentials_aligned": {"r²SCAN": {"valence_band_top_eV": 0.0, "conduction_band_bottom_eV": 1.37}, "HSE06": {"valence_band_top_eV": -0.3, "conduction_band_bottom_eV": 1.52}}, "host_static_permittivity_in_r²SCAN_principal_values": [9.4, 9.4, 9.4], "r²SCAN": {"moments_and_shares": "within VASP's atomic spheres", "by_charge": {"+2": {"no_atom_moved_in_this_functional": true, "nearest_atoms_Å": {"B": [2.1, 2.1, 2.17, 2.27], "As": [2.53, 2.53, 2.54, 2.6, 2.61, 2.61]}, "largest_move_of_a_host_atom_Å": 0.22, "the_cell's_moment_μB": 0, "highest_filled_orbital": {"eV": -0.18, "percent_on_the_guest": 34}, "lowest_empty_orbital": {"eV": 0.57, "percent_on_the_guest": 33}}, "+1": {"no_atom_moved_in_this_functional": true, "nearest_atoms_Å": {"B": [2.1, 2.1, 2.15, 2.3], "As": [2.54, 2.54, 2.55, 2.57, 2.57, 2.58]}, "largest_move_of_a_host_atom_Å": 0.2, "the_cell's_moment_μB": 1, "moment_on_the_guest_μB": 0.33, "highest_filled_orbital": {"eV": 0.42, "percent_on_the_guest": 33}, "lowest_empty_orbital": {"eV": 0.83, "percent_on_the_guest": 36}}, "0": {"no_atom_moved_in_this_functional": true, "nearest_atoms_Å": {"B": [2.09, 2.13, 2.13, 2.31], "As": [2.53, 2.54, 2.54, 2.55, 2.55, 2.58]}, "largest_move_of_a_host_atom_Å": 0.21, "the_cell's_moment_μB": 0, "highest_filled_orbital": {"eV": 0.57, "percent_on_the_guest": 37}, "lowest_empty_orbital": {"eV": 1.86, "percent_on_the_guest": 27}}}}, "HSE06": {"moments_and_shares": "Hirshfeld's and Voronoi's, in our DFT code", "by_charge": {"+2": {"nearest_atoms_Å": {"B": [2.09, 2.1, 2.18, 2.27], "As": [2.52, 2.53, 2.54, 2.59, 2.6, 2.6]}, "largest_move_of_a_host_atom_Å": 0.22, "the_cell's_moment_μB": 0, "highest_filled_orbital": {"eV": -0.18, "percent_on_the_guest": 20}, "lowest_empty_orbital": {"eV": 1.02, "percent_on_the_guest": 20}}, "+1": {"nearest_atoms_Å": {"B": [2.09, 2.09, 2.15, 2.31], "As": [2.54, 2.54, 2.55, 2.56, 2.56, 2.57]}, "largest_move_of_a_host_atom_Å": 0.2, "the_cell's_moment_μB": 1, "moment_on_the_guest_μB": 0.32, "highest_filled_orbital": {"eV": 0.43, "percent_on_the_guest": 21}, "lowest_empty_orbital": {"eV": 1.3, "percent_on_the_guest": 21}}, "0": {"nearest_atoms_Å": {"B": [2.07, 2.12, 2.12, 2.31], "As": [2.52, 2.54, 2.54, 2.54, 2.56, 2.59]}, "largest_move_of_a_host_atom_Å": 0.21, "the_cell's_moment_μB": 0, "highest_filled_orbital": {"eV": 0.59, "percent_on_the_guest": 22}, "lowest_empty_orbital": {"eV": 2.39, "percent_on_the_guest": 9}}}}, "DD-RSH-CAM": {"moments_and_shares": "Hirshfeld's and Voronoi's, in our DFT code", "by_charge": {"+2": {"nearest_atoms_Å": {"B": [2.09, 2.1, 2.18, 2.26], "As": [2.53, 2.54, 2.54, 2.58, 2.6, 2.6]}, "largest_move_of_a_host_atom_Å": 0.22, "the_cell's_moment_μB": 0, "highest_filled_orbital": {"eV": -0.2, "percent_on_the_guest": 19}, "lowest_empty_orbital": {"eV": 1.07, "percent_on_the_guest": 19}}, "+1": {"nearest_atoms_Å": {"B": [2.09, 2.09, 2.15, 2.3], "As": [2.54, 2.54, 2.56, 2.56, 2.56, 2.57]}, "largest_move_of_a_host_atom_Å": 0.2, "the_cell's_moment_μB": 1, "moment_on_the_guest_μB": 0.31, "highest_filled_orbital": {"eV": 0.38, "percent_on_the_guest": 20}, "lowest_empty_orbital": {"eV": 1.32, "percent_on_the_guest": 20}}, "0": {"nearest_atoms_Å": {"B": [2.07, 2.12, 2.12, 2.31], "As": [2.52, 2.53, 2.54, 2.54, 2.56, 2.59]}, "largest_move_of_a_host_atom_Å": 0.21, "the_cell's_moment_μB": 0, "highest_filled_orbital": {"eV": 0.53, "percent_on_the_guest": 22}, "lowest_empty_orbital": {"eV": 2.35, "percent_on_the_guest": 9}}}}}, "structure": {"host": {"relaxed_in": "r²SCAN", "relaxed_by": "our DFT code", "cell": {"a": 4.784}, "sites": [["B", "4a", 0, 0, 0], ["As", "4c", 0.25, 0.25, 0.25]], "starting_structure": "a measured one from the Crystallography Open Database"}, "defect_in_r²SCAN": {"supercell_vectors_Å": [[-7.177, 0.0, 7.177], [0.0, 7.177, 7.177], [-7.177, 7.177, 0.0]], "the_16_nearest_atoms_from_the_guest_by_charge_Å": {"+2": [["B", 1.05, -1.29, -1.28], ["B", -1.28, 1.05, -1.29], ["B", -1.32, -1.32, 1.12], ["B", 1.32, 1.31, 1.3], ["As", 0.07, 0.07, 2.53], ["As", 0.11, 2.53, 0.11], ["As", 2.53, 0.11, 0.11], ["As", -0.04, -0.04, -2.6], ["As", -2.6, -0.07, -0.01], ["As", -0.08, -2.61, -0.01], ["B", 1.21, 3.59, -1.2], ["B", 3.59, 1.21, -1.21], ["B", -1.22, 3.59, 1.23], ["B", 3.59, -1.22, 1.23], ["B", -1.23, 1.2, 3.6], ["B", 1.2, 1.2, -3.61]], "+1": [["B", -1.26, 1.11, -1.26], ["B", 1.12, -1.26, -1.25], ["B", -1.28, -1.28, 1.16], ["B", 1.33, 1.32, 1.33], ["As", 0.12, 2.54, 0.11], ["As", 2.54, 0.1, 0.1], ["As", 0.1, 0.1, 2.55], ["As", -0.01, -0.01, -2.57], ["As", -2.57, -0.04, 0.0], ["As", -0.04, -2.58, 0.0], ["B", 1.23, 1.22, -3.59], ["B", 1.24, 3.61, -1.18], ["B", 3.61, 1.23, -1.18], ["B", -3.6, 1.22, 1.24], ["B", -1.19, 3.61, 1.25], ["B", 3.61, -1.2, 1.25]], "0": [["B", -1.19, 1.16, -1.26], ["B", 1.3, -1.16, -1.22], ["B", -1.26, -1.31, 1.12], ["B", 1.33, 1.34, 1.33], ["As", -2.53, -0.04, -0.03], ["As", 0.15, 0.16, 2.53], ["As", 0.0, -2.54, -0.01], ["As", 0.12, 2.55, 0.1], ["As", 0.05, 0.01, -2.55], ["As", 2.58, 0.04, 0.0], ["B", -3.56, 1.22, 1.22], ["B", -1.16, -1.21, -3.61], ["B", 1.25, -1.18, 3.6], ["B", -3.59, -1.22, -1.24], ["B", -1.17, -3.61, -1.24], ["B", 1.26, -3.59, 1.22]]}}}, "notes": {"on all the methods": ["Charges from +4 to −2 were calculated, in a supercell of 54 atoms whose images lie 10.1 Å apart. There, at one mean-value k-point, away from Γ, VASP relaxed 67 defect structures with PBEsol, and then, with r²SCAN, the best at each charge that the defect held. A relaxation stops, often at its first step in the second functional, once it is predicted to gain under 4 meV more in the first or 8 meV in the second (16 after its first step), and that gain is counted. One that runs out of steps may have up to 50 meV left. The size correction (after Kumagai and Oba) uses a static permittivity of 9.4. Of the structures in PBEsol, 40 began from random places, at charges of +2, +1, 0 and −1. Where PBEsol left other forms near the best there, the lowest few were relaxed in r²SCAN too. That stage found no clearly lower state that is counted.", "Only its likeliest places and some random ones were calculated, so a lower one may have been missed.", "A guest that takes a host atom's site, and leaves that atom between the others, can count as this defect too, but the search often misses such forms. The values aren't compared with those of the two as separate defects, which may cost less.", "Only the nearest neighbours are listed, so longer bonds may be left out.", "Every value leaves out spin–orbit coupling, which in r²SCAN narrows the host's gap by 0.07 eV (5%). It is strong in the 5d shell of W, so any level or spin that involves that shell is less sure.", "The host was relaxed with its symmetry kept. On a coarser k-mesh that both codes took, VASP's gap with the supercell's PAW files differs from our DFT code's in HSE06 by +0.004 eV (+0.2%), and in DD-RSH-CAM by +0.047 eV (+2.6%). The conduction-band bottom is set by our DFT code's gap, so depths below it from VASP's cells would change by as much against VASP's own.", "DD-RSH-CAM's share of exact exchange comes from the electronic permittivity in r²SCAN, and wasn't made self-consistent. Fitted to the screening in the random-phase approximation on r²SCAN's bands, its inverse range is 1.37 Å⁻¹.", "The search can still miss a lower structure. In 91 settled defects of a random sample, twelve further random starting structures at each charge that they held lowered the least energy at some Fermi level by over 0.1 eV in 11, in r²SCAN's first supercell. The median of those falls was 0.4 eV (17% of the gap), and the largest 1.9 eV. Counting unstable charges too, 27 of 424 states fell by over 0.1 eV. This record's values include no such further random structures.", "To scale any error here, 0.1 eV is 5.5% of this crystal's gap in HSE06. The tests and other runs of ours that the methods' notes cite mostly used earlier builds of the programs."], "on r²SCAN": ["Aligned by the mean electrostatic potential, HSE06's valence-band top lies 0.30 eV below r²SCAN's, and its conduction-band bottom 0.15 eV above r²SCAN's, whose gap is 1.37 eV with the supercell's settings. Unless it is said below, a deep level stays put while those edges move, so its depth changes by that edge's shift.", "With r²SCAN, VASP also relaxed the states that are stable or nearly so in a larger supercell, of 128 atoms whose images lie 13.5 Å apart, and corrected them likewise. That changed their energies by +0.04 eV at +2, −0.05 eV at +1, −0.16 eV at 0 and −0.33 eV at −1. In that cell they and the perfect crystal were last relaxed with four k-points in place of one, which by itself changed their energies by up to 0.13 eV. The results include those changes, while the structures and the relaxation that follows a capture are the first cell's. Any other charge takes the change of the nearest one that was repeated. Counting from the valence-band top, the first cell alone gave (+2/+1) at 0.25 eV; (+1/0) at 0.81 eV. A still larger cell might move (+1/0) and the formation energy by up to as much again, either way.", "No negative state was found to be stable in the gap (though the crossing (0/−1) lies only 0.11 eV inside the conduction band).", "At a charge of +2, it has 4 B at 2.10 to 2.27 Å and 3 As at 2.53 Å. At a charge of +1, with one unpaired electron and 42% of the atoms' spin on one W, it has 4 B at 2.10 to 2.30 Å and 3 As at 2.55 Å. At a charge of 0, it has 4 B at 2.09 to 2.31 Å and 3 As at 2.54 Å.", "These energies put the crystal 23 meV per atom above its competing phases of other formulas, which is within the functional's error, so it is taken as level with them, which narrows the chemical potentials' range or fixes them. From its element at 0 K, whatever else that would form, it costs 0.61 eV less.", "The atoms then move, by 1.7 amu^½ Å in mass-weighted distance, and give 0.15 eV to phonons, so the emission peaks at 0.98 eV. By the forces that set off that motion, the phonons' mean energy is 39 meV, and so the Huang–Rhys factor is 3.8. That makes the band 0.18 eV wide at half its height in the cold, and 0.22 eV at 300 K. The two states' parabolas cross 1.7 eV up, which is the classical barrier to capture without light. Any error in HSE06's gap passes into these energies. Stiff modes rule the phonons' mean energy, so the Huang–Rhys factor is a lower bound. This isn't the light of a transition within W's own d or f shells, which wasn't calculated. In our tests of an earlier version of this method in GaN, emission peaks were 0.15 to 0.9 eV too low, or 4 to 26% of its gap.", "Where W has a partly filled d or f shell, its levels are less sure, since r²SCAN misplaces such a shell. That near the valence-band top, and at so high a charge, (+2/+1) may not lie in the gap at all, given the error of the correction for the cell's size.", "These numbers aren't settled, and are only for information. With the Fermi level at the valence-band top, the formation energy came out at 8.80 eV at a charge of +4 and 7.14 eV at +3.", "With the Fermi level at the valence-band top, the formation energy is 11.99 eV at a charge of −2. By these runs that charge is never stable, and in a larger cell the defect may not keep it.", "The level (+2/+1) lies inside r²SCAN's own valence band, and would leave the gap if it moved with that edge to HSE06's.", "The chemical potentials rest on energies at 0 K in r²SCAN, by our DFT code, of the elements, the host and any competing phases, each relaxed within its symmetry and searched for lower magnetic states in small cells. Those phases were picked from lists of known and predicted crystals by earlier calculations and learned potentials' estimates, so one may have been missed. Unmeasured cells that seem to be only the host with a little of the guest weren't counted."], "on HSE06": ["Our DFT code then relaxed the perfect cell and eight of the defect's structures in HSE06, on the same lattice. The perfect cell's atoms hardly moved. The valence-band top is the perfect cell's highest level, moved by HSE06's step from its k-point to the true top, and the gap of 1.8 eV is HSE06's by our DFT code.", "At each structure's end our DFT code searched for a lower electronic state, with the net spin free. The atoms were held in that search, so it can miss a state that is lower only once they have moved. At a charge of +4 the state that counts is that search's, with no net spin, and lies 0.19 eV below the state with two unpaired electrons from which the search began, which is part of its gain on relaxing.", "With r²SCAN, VASP also relaxed the states that are stable or nearly so in a larger supercell, of 128 atoms whose images lie 13.5 Å apart, and corrected them likewise. That changed their energies by +0.04 eV at +2, −0.05 eV at +1, −0.16 eV at 0 and −0.33 eV at −1. In that cell they and the perfect crystal were last relaxed with four k-points in place of one, which by itself changed their energies by up to 0.13 eV. HSE06 wasn't run in that cell, and its energies at those charges are given the same changes. A still larger cell might move a level by up to as much again, either way. Any other charge takes the change of the nearest one that was repeated.", "As the Fermi level rises through the gap, the defect's charge goes from +2 to +1, then 0. (+2/+1) lies 0.10 eV above the valence-band top and 1.72 eV below the conduction-band bottom. (+1/0) lies 0.67 eV above the valence-band top and 1.16 eV below the conduction-band bottom. No negative state was found to be stable in the gap (though the crossing (0/−1) lies only 0.18 eV inside the conduction band).", "Counting from the valence-band top, the study from r²SCAN's energies, in the same gap, has (+2/+1) at 0.16 eV; (+1/0) at 0.70 eV.", "At a charge of +2, it has 4 B at 2.09 to 2.27 Å and 3 As at 2.53 Å. At a charge of +1, with one unpaired electron and 32% of the atoms' spin on one W, it has 4 B at 2.09 to 2.31 Å and 2 As at 2.54 Å. At a charge of 0, it has 4 B at 2.07 to 2.31 Å and 1 As at 2.52 Å.", "The defect's own relaxation in HSE06 gained 0.19 eV at +4, 0.00 eV at +3, 0.00 eV at +2, 0.01 eV at +1, 0.01 eV at 0, 0.01 eV at −1 and 0.02 eV at −2.", "At a charge of +1 the defect can capture an electron from the conduction-band bottom, which frees 1.16 eV. The atoms then move, by 1.7 amu^½ Å in mass-weighted distance, and give 0.13 eV to phonons, so the emission peaks at 1.03 eV. By the forces that set off that motion, the phonons' mean energy is 37 meV, and so the Huang–Rhys factor is 3.4. That makes the band 0.16 eV wide at half its height in the cold, and 0.20 eV at 300 K. The two states' parabolas cross 2.1 eV up, which is the classical barrier to capture without light. Any error in HSE06's gap passes into these energies. Stiff modes rule the phonons' mean energy, so the Huang–Rhys factor is a lower bound. This isn't the light of a transition within W's own d or f shells, which wasn't calculated. This hybrid's light, as it's calculated here, wasn't checked against measurement.", "Where W has a partly filled d or f shell, its levels are less sure, since its starting structures and spins come from semilocal functionals, and a hybrid too can misplace such a shell. That near the valence-band top, and at so high a charge, (+2/+1) may not lie in the gap at all, given the error of the correction for the cell's size."], "on DD-RSH-CAM": ["Our DFT code then relaxed the perfect cell and eight of the defect's structures in DD-RSH-CAM, on the same lattice. The perfect cell's atoms hardly moved. The valence-band top is the perfect cell's highest level, moved by DD-RSH-CAM's step from its k-point to the true top, and the gap of 1.8 eV is DD-RSH-CAM's by our DFT code. DD-RSH-CAM's share of exact exchange falls from 100% at short range to 11% at long range, which is the inverse of the crystal's electronic permittivity, and is half way between at 0.3 Å.", "At each structure's end our DFT code searched for a lower electronic state, with the net spin free. The atoms were held in that search, so it can miss a state that is lower only once they have moved. At a charge of +4 the state that counts is that search's, with no net spin, and lies 0.18 eV below the state with two unpaired electrons from which the search began, which is part of its gain on relaxing.", "With r²SCAN, VASP also relaxed the states that are stable or nearly so in a larger supercell, of 128 atoms whose images lie 13.5 Å apart, and corrected them likewise. That changed their energies by +0.04 eV at +2, −0.05 eV at +1, −0.16 eV at 0 and −0.33 eV at −1. In that cell they and the perfect crystal were last relaxed with four k-points in place of one, which by itself changed their energies by up to 0.13 eV. DD-RSH-CAM wasn't run in that cell, and its energies at those charges are given the same changes. A still larger cell might move a level by up to as much again, either way. Any other charge takes the change of the nearest one that was repeated.", "As the Fermi level rises through the gap, the defect's charge goes from +2 to +1, then 0. (+2/+1) lies 0.10 eV above the valence-band top and 1.69 eV below the conduction-band bottom. (+1/0) lies 0.65 eV above the valence-band top and 1.14 eV below the conduction-band bottom. No negative state was found to be stable in the gap (though the crossing (0/−1) lies only 0.18 eV inside the conduction band).", "Counting from the valence-band top, the study from r²SCAN's energies, in HSE06's gap of 1.8 eV, has (+2/+1) at 0.16 eV; (+1/0) at 0.70 eV.", "At a charge of +2, it has 4 B at 2.09 to 2.26 Å and 3 As at 2.53 Å. At a charge of +1, with one unpaired electron and 31% of the atoms' spin on one W, it has 4 B at 2.09 to 2.30 Å and 2 As at 2.54 Å. At a charge of 0, it has 4 B at 2.07 to 2.31 Å and 1 As at 2.52 Å.", "The defect's own relaxation in DD-RSH-CAM gained 0.19 eV at +4, 0.00 eV at +3, 0.01 eV at +2, 0.01 eV at +1, 0.01 eV at 0, 0.01 eV at −1 and 0.01 eV at −2.", "At a charge of +1 the defect can capture an electron from the conduction-band bottom, which frees 1.14 eV. The atoms then move, by 1.6 amu^½ Å in mass-weighted distance, and give 0.12 eV to phonons, so the emission peaks at 1.03 eV. By the forces that set off that motion, the phonons' mean energy is 39 meV, and so the Huang–Rhys factor is 2.9. That makes the band 0.16 eV wide at half its height in the cold, and 0.20 eV at 300 K. The two states' parabolas cross 2.3 eV up, which is the classical barrier to capture without light. Any error in DD-RSH-CAM's gap passes into these energies. Stiff modes rule the phonons' mean energy, so the Huang–Rhys factor is a lower bound. This isn't the light of a transition within W's own d or f shells, which wasn't calculated. This hybrid's light, as it's calculated here, wasn't checked against measurement.", "Where W has a partly filled d or f shell, its levels are less sure, since its starting structures and spins come from semilocal functionals, and a hybrid too can misplace such a shell. That near the valence-band top, and at so high a charge, (+2/+1) may not lie in the gap at all, given the error of the correction for the cell's size."]}, "run_times": ["HSE06 single point, with a search for lower states, in our DFT code, 2 runs (54 to 55 atoms): 60 to 266 s each on 8 vCPUs (AMD EPYC, Intel Xeon).", "HSE06 relaxation, with a search for lower states, in our DFT code, 9 runs (54 to 55 atoms): 72 to 1,283 s each on 8 vCPUs (AMD EPYC, Intel Xeon).", "HSE06 band edges of the host in our DFT code (2 atoms): 5 s on 16 vCPUs (AMD EPYC).", "DD-RSH-CAM single point, with a search for lower states, in our DFT code, 2 runs (54 to 55 atoms): 127 to 147 s each on 8 vCPUs (AMD EPYC, Intel Xeon).", "DD-RSH-CAM relaxation, with a search for lower states, in our DFT code, 9 runs (54 to 55 atoms): 134 to 1,126 s each on 8 vCPUs (AMD EPYC, Intel Xeon).", "DD-RSH-CAM band edges of the host in our DFT code (2 atoms): 6 s on 16 vCPUs (AMD EPYC).", "HSE06 single point of a reference in our DFT code (1 atoms): 14 s on 8 vCPUs (AMD EPYC).", "r²SCAN single point, with a search for lower states, in our DFT code, 4 runs (54 to 55 atoms): 42 to 106 s each on 8 vCPUs (AMD EPYC, Intel Xeon).", "r²SCAN single point of a reference in our DFT code (1 atoms): 4 s on 8 vCPUs (AMD EPYC).", "G₀W₀ of the host in our DFT code (2 atoms): 21 s on 16 vCPUs (Intel Xeon).", "G₀W₀ of a doped supercell in our DFT code, 2 runs (55 atoms): 23 to 28 s each on 16 vCPUs (AMD EPYC)."]}